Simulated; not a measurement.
{"material": "amorphous Cu₃₁Zr₂₇Zn₂₆Si₁₆", "nominal_atomic_percent": {"Cu": 31.0, "Si": 16.0, "Zn": 26.0, "Zr": 27.0}, "how_its_cells_were_made": "The learned potential PET-MAD-S 1.6 cooled 6 melts of about 100 atoms (starting temperature 1900 to 2200 K) at 21 to 24 K/ps, with its pressure corrected to DFT's, to 45% of their starting temperature, and then to 300 K in a few ps. VASP, in r²SCAN at one k-point, without spin, then relaxed each glass's atoms and volume at 0 K. So fast a quench leaves more disorder than a real glass has, and the composition may really crystallise or unmix.", "cells": 6, "density": {"method": "The volume that VASP's r²SCAN gave after the learned potential's quench.", "known_error": "Against 31 measured amorphous metals it was 3% high on average, and its root-mean-square error in a change was 9%.", "g_per_cm3": 6.97}, "resistivity": {"method": "Calculated by the Kubo–Greenwood formula, in r²SCAN without spin, by our plane-wave PAW DFT code, at 500 eV on a shifted 3×3×3 mesh. The formula's delta function is broadened to a half-width of 0.1 eV at 1/e of its height. The cells' conductivities are averaged over the axes and then over the cells. The structure is VASP's relaxed one, with no thermal motion, so the temperature enters only by the Fermi function. Spin–orbit coupling, localisation beyond the cell, and a real sample's impurities, voids and surfaces are left out.", "known_error": "It narrowly missed our bar on 93 measured amorphous metals with under 40% of Mn, Fe and Co. It was about 10% low on average, and the root-mean-square error of the logarithm was 26% (32% among films), against 53% for one constant. By a split made afterwards, the 71 that are based on transition metals give 21% against 28%, with 83% of clearly different pairs in the right order, where our bar is 85%. All ten that measure over 300 µΩ cm came out at 0.4 to 0.7 of that. Only one of the 93 held nitrogen, and none was a boride or phosphide of an early transition metal.", "numerical_tests": "In tests on other cells, a 4×4×4 mesh moved seven resistivities by −2 to +7%. In PBEsol, 200 atoms moved three glasses' by about 1%, and raised a better conductor's by 19%. Our own sum on VASP's matrix elements agreed within 3% in three cells, in r²SCAN and PBEsol.", "cautions": ["Some of these results are doubtful; see the notes after them."], "at_300_k_microohm_cm": 204.0, "its_standard_error_over_the_cells": 4.0, "by_cell_microohm_cm": {"1": 202.0, "2": 196.0, "3": 198.0, "4": 201.0, "5": 223.0, "6": 210.0}, "at_other_broadenings_microohm_cm": {"0.05 eV": 219.0, "0.2 eV": 199.0, "0.4 eV": 191.0}, "notes_on_the_results": {"cautions": ["In cell 4, Bragg reflections are stronger than in most of our glasses, and such partial order can lower the resistivity.", "In cells 2, 5 and 6, the program found no broadening at which the conductivity is level at 300 K.", "The ten checked alloys that were calculated at over 200 µΩ cm came out at 0.5 to 1.4 of their measured values, and mostly too low."]}}, "thermal_conductivity": {"method": "The electrons' part is from the same Kubo–Greenwood sums, in r²SCAN without spin, by our plane-wave PAW DFT code. The vibrations' part is by the harmonic theory of Allen and Feldman, in r²SCAN without spin, by our plane-wave PAW DFT code. That relaxed the atoms of cells 1 and 2 again, and found the force constants by perturbation theory, at 500 eV and Γ with the levels smeared by 0.2 eV. They were interpolated to 4×4×4 wavevectors, and the theory's delta function was given a standard deviation of 0.51 to 0.54 meV. The structure is frozen at every temperature. Anharmonicity and the long free paths of sound waves are left out.", "known_error": "It failed our check on 17 totals from laboratories, with a root-mean-square error of the logarithm of 44%, against 42% for a guess from one resistivity for all. Without one paper's three Fe–Sn films, whose values are indirect, those are 27 and 39%. By a split made afterwards, the seven non-magnetic ones, all bulk glasses of Zr or Pd, give 9 and 15%, but are too few to judge by. The electrons' part has the resistivity's error. In five non-magnetic glasses the vibrations' part was 0.4 to 0.8 of what the measured total leaves after the Wiedemann–Franz law. Only room temperature was compared.", "total_at_300_k_w_per_m_k": 4.2, "electrons_part_at_300_k_w_per_m_k": 3.62, "their_lorenz_number_v2_per_k2": 2.47e-08, "vibrations_part_at_300_k_w_per_m_k": 0.58, "total_by_temperature_w_per_m_k": {"100 K": 1.65, "150 K": 2.32, "200 K": 2.96, "250 K": 3.58, "300 K": 4.2, "400 K": 5.45, "500 K": 6.7, "600 K": 7.97}}, "thermopower": {"method": "The same Kubo–Greenwood sums, in r²SCAN without spin, by our plane-wave PAW DFT code.", "known_error": "It isn't converged in the mesh or the broadening, and halving or doubling that flipped its sign in about a third of 270 alloys. In three papers' nine glasses, eight of them based on Ca or Ga, its sign was right, and its root-mean-square error was 4 µV/K, against 6 for guessing zero. It didn't follow their changes with composition.", "at_300_k_microvolt_per_k": 1.4, "its_standard_error_over_the_cells": 2.0, "at_other_broadenings_microvolt_per_k": {"0.05 eV": -0.6, "0.2 eV": 2.1}}, "density_of_states": {"method": "Our sums over the same levels, in r²SCAN without spin, by our plane-wave PAW DFT code, each broadened by exp(−x²/s²) with s = 0.15 eV, and counting both spins.", "known_error": "It wasn't checked against measurements. A measured Sommerfeld coefficient is larger than the bare one, by the electrons' coupling to vibrations and spins.", "at_the_fermi_level_per_ev_and_atom": 0.46, "bare_sommerfeld_coefficient_mj_per_k2_and_mole_of_atoms": 1.1, "by_depth_below_the_fermi_level_per_ev_and_atom": {"0.5 eV": 0.55, "1 eV": 0.56, "1.5 eV": 0.55, "2 eV": 0.58, "2.5 eV": 0.83, "3 eV": 1.57, "3.5 eV": 1.93, "4 eV": 1.59, "4.5 eV": 0.84, "5 eV": 0.46, "5.5 eV": 0.29, "6 eV": 0.23, "6.5 eV": 0.22, "7 eV": 0.68, "7.5 eV": 3.17, "8 eV": 1.43}}, "thermodynamics": {"method": "Our harmonic sums over the modes of cells 1 and 2, in r²SCAN without spin, by our plane-wave PAW DFT code, at constant volume and with no part for electrons or spins.", "known_error": "They weren't checked against measurements. They leave out anharmonicity, expansion, the glass transition and the configurational entropy.", "heat_capacity_j_per_g_k": {"100 K": 0.236, "150 K": 0.297, "200 K": 0.327, "250 K": 0.344, "300 K": 0.354, "400 K": 0.364, "500 K": 0.369, "600 K": 0.372}, "vibrational_entropy_at_300_k_j_per_k_and_mole_of_atoms": 33.7, "zero_point_energy_mev_per_atom": 32.3}, "run_times": ["r²SCAN ground state and Kubo–Greenwood sums in our DFT code, 6 runs (97 to 103 atoms): 202 to 280 s each on 16 vCPUs (AMD EPYC).", "r²SCAN relaxation, perturbation theory and Allen–Feldman sums in our DFT code, 2 runs (97 to 103 atoms): 746 to 931 s each on 16 vCPUs (AMD EPYC)."]}